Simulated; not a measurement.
{"material": "amorphous Nb₅₉Ti₃₂Ge₉ oxide", "family": "optical oxide films and glasses", "design": {"base": "Nb", "second": "Ge", "second_percent": 9, "third": "Ti", "third_percent": 32, "fourth": null, "fourth_percent": 0}, "nominal_atomic_percent": {"Ge": 2.73, "Nb": 17.91, "O": 69.65, "Ti": 9.71}, "method": "The learned potential PET-MAD-S 1.6 cooled 6 melts of about 101 atoms (starting temperature 3300 to 3800 K) at 73 to 83 K/ps, with its pressure corrected to DFT's, to 45% of their starting temperature, and then to 300 K in a few ps. r²SCAN+rVV10 then relaxed each glass's atoms and volume at 0 K. Springs kept the hot anions from pairing. So fast a quench leaves more disorder than a real glass has, and the composition may really crystallise or unmix. VASP then calculated the cells in r²SCAN+rVV10 at one k-point, without spin. A cell counts as relaxed if no force is over 0.15 eV/Å. A learned potential proposes how the ions follow a strain or a field, and directions in which it slides are pinned. That can leave one cell's modulus a fifth too high. The moduli are Voigt's averages, an upper bound. Neighbours are counted within 1.32 times the cation's usual distance to its three nearest anions, and their means are over the cations. The mean bond length averages each kind of bond's median. The formation energy is from the elements' crystals and molecules, whose runs had their own cutoff and k-meshes, with no correction. The electrons' responses are plain r²SCAN's. The spectrum is of independent electrons on a finer mesh, with the empty bands raised by HSE06's shift. Tauc's line is fitted where α is 30,000 to 200,000 per cm, and no gap is given where it ends well below the cells' lowest transitions. The index is at 633 nm, from ε∞ in a finite field, with that spectrum's dispersion.", "check_against_measurements": {"summary": "Against measurements on dense films and bulk glasses of oxides and oxynitrides, this method's mean error, and its root-mean-square error in a change, were: density 1% low and 5% (45 cases); Young's modulus 18% low and 21% (29 cases); index 1% high and 3% (34 cases); dielectric constant κ 3% low and 37% (76 cases); Tauc gap 13% low and 23% (31 cases, and 1 with no value). Over amorphous materials of all sorts, they were 1% high and 2% for 50 bond lengths, and 1% high and 13% for 53 coordination numbers. No formation energy or thermal conductivity was compared.", "properties": {"density": {"bar": "met", "least_change_taken_as_resolved": "12%"}, "Young's modulus": {"bar": "missed, with an error in a change of 21% (23% among films), against a bar of 11% and 64% for predicting no change", "least_change_taken_as_resolved": "26%"}, "refractive index": {"bar": "missed, with an error in a change of 4.1% among films, against a bar of 3.5% and 19% for predicting no change", "least_change_taken_as_resolved": "7%"}, "dielectric constant κ": {"bar": "missed, with an error in a change of 37% (45% among films), against a bar of 15% and 90% for predicting no change", "least_change_taken_as_resolved": "57%"}, "Tauc gap": {"bar": "missed, with an error in a change of 23%, against a bar of 9% and 39% for predicting no change", "least_change_taken_as_resolved": "26%"}, "mean bond length": {"bar": "missed, with an error in a change of 2.7% among films, against a bar of 2% and 22% for predicting no change", "least_change_taken_as_resolved": "4%"}, "mean coordination number": {"bar": "missed, with an error in a change of 13% (15% among films), against a bar of 10% and 69% for predicting no change", "least_change_taken_as_resolved": "17%"}}}, "density_g_per_cm3": {"mean": 4.238, "standard_error": 0.043, "cells": 6}, "youngs_modulus_gpa": {"mean": 84.253, "standard_error": 2.361, "cells": 6}, "refractive_index": {"mean": 2.214, "standard_error": 0.016, "cells": 4}, "static_dielectric_constant": {"mean": 24.121, "standard_error": 0.916, "cells": 4}, "tauc_gap_ev": {"mean": 4.127, "standard_error": 0.034, "cells": 4}, "mean_coordination": {"mean": 5.451, "standard_error": 0.039, "cells": 6}, "mean_bond_length_angstrom": {"mean": 1.931, "standard_error": 0.004, "cells": 6}, "formation_energy_ev_per_atom": {"mean": -2.873, "standard_error": 0.007, "cells": 6}, "reuss_lower_bound_on_youngs_modulus_gpa": 74.151, "neighbours": {"Ge": {"O": {"number": 4.235, "median_distance_angstrom": 1.773}}, "Nb": {"O": {"number": 5.75, "median_distance_angstrom": 1.963}}, "O": {"Ge": {"number": 0.171, "median_distance_angstrom": 1.773}, "Nb": {"number": 1.472, "median_distance_angstrom": 1.963}, "Ti": {"number": 0.735, "median_distance_angstrom": 1.904}}, "Ti": {"O": {"number": 5.254, "median_distance_angstrom": 1.904}}}, "spectrum": {"note": "Near and below the gap it includes the defect states that so fast a quench leaves.", "photon_energy_ev": [3.1, 3.6, 4.1, 4.6, 5.1, 5.6, 6.1, 6.6, 7.1], "epsilon_2": [0.0, 0.0, 0.035, 1.055, 3.796, 5.604, 6.166, 5.866, 5.389]}, "notes_on_the_results": {"remarks": ["HSE06's highest filled and lowest empty levels at Γ, which may be a defect's, lie 4.04, 4.05, 4.28, 4.11 eV apart in the cells. It puts the six levels on each side of the gap 1.11 eV further apart, on average, than r²SCAN does.", "Tauc's line is fitted to the cells' mean r²SCAN spectrum of independent electrons, raised by that much, where α is 30,000 to 200,000 cm⁻¹. α first reaches 10,000 cm⁻¹ at 4.25 eV and 100,000 cm⁻¹ at 4.65 eV.", "The cells' own indices are 2.244, 2.220, 2.224, 2.166, and those cells' mean density is 4.212 g/cm³."]}, "run_times": ["melt and quench on the learned potential PET-MAD-S 1.6 (with VASP's single points, to correct its pressure), 6 runs (99 to 102 atoms): 12,163 to 13,301 s each on 4 vCPUs (AMD EPYC).", "r²SCAN+rVV10 relaxation in VASP, 6 runs (99 to 102 atoms): 590 to 6,457 s each on 16 vCPUs (AMD EPYC).", "r²SCAN response to a field in VASP, 4 runs (99 to 102 atoms): 2,858 to 5,239 s each on 16 vCPUs (AMD EPYC).", "r²SCAN+rVV10 force constants in VASP, 4 runs (99 to 102 atoms): 1,284 to 1,842 s each on 16 vCPUs (AMD EPYC).", "r²SCAN+rVV10 elastic constants in VASP, 6 runs (99 to 102 atoms): 1,847 to 3,313 s each on 16 vCPUs (AMD EPYC).", "HSE06 levels in VASP, 4 runs (99 to 102 atoms): 208 to 607 s each on 16 vCPUs (AMD EPYC, Intel Xeon).", "r²SCAN optical spectrum in VASP, 4 runs (99 to 102 atoms): 857 to 1,585 s each on 16 vCPUs (AMD EPYC, Intel Xeon).", "r²SCAN response to a field in VASP (again, by damped steps, as the Born charges had missed their sum rule), 3 runs (99 to 102 atoms): 3,421 to 7,764 s each on 16 vCPUs (AMD EPYC, Intel Xeon)."]}